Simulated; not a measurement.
{"material": "amorphous P₀.₇Ta₀.₃O₂.₅ on GaN", "family": "amorphous insulators on GaN and silicon carbide", "design": {"channel": "GaN", "host": "P", "guest": "Ta", "share": 0.3, "nitrogen": 0}, "what": "one periodic stack of amorphous P₀.₇Ta₀.₃O₂.₅ and GaN(0001), with two interfaces", "formula": "Ga120Ta9H18N120O84P21", "method": "Quenched from the melt with the learned potential PET-MAD, and partly relaxed in r²SCAN with the channel's inner planes held. The barriers use this stack's line-up, HSE06 edges for the channel, and dielectric-dependent PBE0 edges for the vibrating glass. The channel is two mirrored halves, whose backs are capped with hydrogen and face each other across a gap.", "check_against_measurements": {"summary": "Barriers for holes were compared with 18 photoemission values from three groups, mostly of simple oxides on GaN. A change of insulator within one group's values was 0.63 eV off, against 1.03 eV for predicting no change, but among the metal oxides alone it was hardly better than predicting no change. Barriers for electrons failed the same check (1.6 eV off, no better than no change), and oxynitrides, the interface's own dipole and the other properties are unchecked.", "properties": {"barrier for holes": {"bar": "missed, with an error in a change of 0.63 eV, where 0.5 was allowed and predicting no change gives 1.03", "least_change_taken_as_resolved": "0.65 eV"}}, "failed": {"barrier for electrons": "an error in a change of 1.63 eV, against a bar of 0.50 and 1.60 for predicting no change"}}, "known_limit": "Against 12 measured cases on GaN and SiC, ten of this method's conduction edges were within about 0.8 eV, as often high as low. MgO's was about 3 eV too low, and that of an oxide of Al and Ti 1.5 eV too high. So a change in the barrier for electrons between insulators was no better than predicting none.", "caveats": ["By our own rule, a cell is partly crystallised if its cations' strongest Bragg peak is over half a perfect crystal's. Glassy ones have 0.15 to 0.4 of it, and some lie between.", "The hybrid's gaps of these glasses can miss those of real films by about 2 eV either way. Silica's is 9.9 eV against a measured 8.9 (Afanas'ev and Stesmans, 2000), and MgO's barriers on GaN are 2.3 eV for holes and 0.1 for electrons, against a measured 1.2 and 2.8 (Supardan and colleagues, 2019)."], "quench_ps": 13.8, "partly_crystallised": false, "strongest_bragg_peak_of_the_cations": 0.241, "barriers_ev": {"electrons": 2.736, "holes": 0.81}, "r2scan_gap_at_one_k_point_ev": 1.766, "largest_force_left_ev_angstrom": 0.051, "structure_from_learned_potential": {"lattice_angstrom": [[9.567, 5.524, 0.0], [-9.567, 5.524, 0.0], [0.0, 0.0, 48.151]], "sites_fractional": [["Ga", 0.9986, 0.497, 0.5796], ["Ga", 0.1666, 0.83, 0.5823], ["Ga", 0.0043, 0.0035, 0.5829], ["Ga", 0.1673, 0.3304, 0.5819], ["Ga", 0.3269, 0.6635, 0.584], ["Ga", 0.3314, 0.1649, 0.5801], ["Ga", 0.5033, 0.5006, 0.583], ["Ga", 0.6665, 0.8277, 0.5834], ["Ga", 0.4998, 0.999, 0.5827], ["Ga", 0.6687, 0.3324, 0.5827], ["Ga", 0.8336, 0.6653, 0.5809], ["Ga", 0.8341, 0.1663, 0.5823], ["N", 0.165, 0.6643, 0.5683], ["N", 0.3325, 0.9969, 0.5692], ["N", 0.1662, 0.1661, 0.5671], ["N", 0.3351, 0.5011, 0.5708], ["N", 0.4984, 0.8288, 0.571], ["N", 0.5025, 0.3332, 0.57], ["N", 0.6668, 0.6653, 0.5679], ["N", 0.8323, 0.9976, 0.5709], ["N", 0.6657, 0.1641, 0.5691], ["N", 0.8318, 0.499, 0.5682], ["N", 0.0016, 0.8344, 0.5701], ["N", 0.0019, 0.3304, 0.5684], ["Ga", 0.1669, 0.6666, 0.5282], ["Ga", 0.3333, 0.9993, 0.5287], ["Ga", 0.1662, 0.1666, 0.5278], ["Ga", 0.3338, 0.5004, 0.5294], ["Ga", 0.4998, 0.8323, 0.5296], ["Ga", 0.501, 0.334, 0.5289], ["Ga", 0.6664, 0.6666, 0.5283], ["Ga", 0.8333, 0.9996, 0.5294], ["Ga", 0.6664, 0.1663, 0.5288], ["Ga", 0.8326, 0.4998, 0.5281], ["Ga", 0.0006, 0.834, 0.529], ["Ga", 0.0005, 0.3324, 0.5283], ["N", 0.0, 0.5, 0.5155], ["N", 0.1667, 0.8333, 0.5155], ["N", 0.0, 0.0, 0.5155], ["N", 0.1667, 0.3333, 0.5155], ["N", 0.3333, 0.6667, 0.5155], ["N", 0.3333, 0.1667, 0.5155], ["N", 0.5, 0.5, 0.5155], ["N", 0.6667, 0.8333, 0.5155], ["N", 0.5, 0.0, 0.5155], ["N", 0.6667, 0.3333, 0.5155], ["N", 0.8333, 0.6667, 0.5155], ["N", 0.8333, 0.1667, 0.5155], ["Ga", 0.0, 0.5, 0.4748], ["Ga", 0.1667, 0.8333, 0.4748], ["Ga", 0.0, 0.0, 0.4748], ["Ga", 0.1667, 0.3333, 0.4748], ["Ga", 0.3333, 0.6667, 0.4748], ["Ga", 0.3333, 0.1667, 0.4748], ["Ga", 0.5, 0.5, 0.4748], ["Ga", 0.6667, 0.8333, 0.4748], ["Ga", 0.5, 0.0, 0.4748], ["Ga", 0.6667, 0.3333, 0.4748], ["Ga", 0.8333, 0.6667, 0.4748], ["Ga", 0.8333, 0.1667, 0.4748], ["N", 0.1667, 0.6667, 0.4615], ["N", 0.3333, 1.0, 0.4615], ["N", 0.1667, 0.1667, 0.4615], ["N", 0.3333, 0.5, 0.4615], ["N", 0.5, 0.8333, 0.4615], ["N", 0.5, 0.3333, 0.4615], ["N", 0.6667, 0.6667, 0.4615], ["N", 0.8333, 1.0, 0.4615], ["N", 0.6667, 0.1667, 0.4615], ["N", 0.8333, 0.5, 0.4615], ["N", 0.0, 0.8333, 0.4615], ["N", 1.0, 0.3333, 0.4615], ["Ga", 0.1667, 0.6667, 0.4209], ["Ga", 0.3333, 1.0, 0.4209], ["Ga", 0.1667, 0.1667, 0.4209], ["Ga", 0.3333, 0.5, 0.4209], ["Ga", 0.5, 0.8333, 0.4209], ["Ga", 0.5, 0.3333, 0.4209], ["Ga", 0.6667, 0.6667, 0.4209], ["Ga", 0.8333, 1.0, 0.4209], ["Ga", 0.6667, 0.1667, 0.4209], ["Ga", 0.8333, 0.5, 0.4209], ["Ga", 0.0, 0.8333, 0.4209], ["Ga", 1.0, 0.3333, 0.4209], ["N", 0.0, 0.5, 0.4076], ["N", 0.1667, 0.8333, 0.4076], ["N", 0.0, 0.0, 0.4076], ["N", 0.1667, 0.3333, 0.4076], ["N", 0.3333, 0.6667, 0.4076], ["N", 0.3333, 0.1667, 0.4076], ["N", 0.5, 0.5, 0.4076], ["N", 0.6667, 0.8333, 0.4076], ["N", 0.5, 0.0, 0.4076], ["N", 0.6667, 0.3333, 0.4076], ["N", 0.8333, 0.6667, 0.4076], ["N", 0.8333, 0.1667, 0.4076], ["Ga", 0.0, 0.5, 0.367], ["Ga", 0.1667, 0.8333, 0.367], ["Ga", 0.0, 0.0, 0.367], ["Ga", 0.1667, 0.3333, 0.367], ["Ga", 0.3333, 0.6667, 0.367], ["Ga", 0.3333, 0.1667, 0.367], ["Ga", 0.5, 0.5, 0.367], ["Ga", 0.6667, 0.8333, 0.367], ["Ga", 0.5, 0.0, 0.367], ["Ga", 0.6667, 0.3333, 0.367], ["Ga", 0.8333, 0.6667, 0.367], ["Ga", 0.8333, 0.1667, 0.367], ["N", 0.1667, 0.6667, 0.3537], ["N", 0.3333, 1.0, 0.3537], ["N", 0.1667, 0.1667, 0.3537], ["N", 0.3333, 0.5, 0.3537], ["N", 0.5, 0.8333, 0.3537], ["N", 0.5, 0.3333, 0.3537], ["N", 0.6667, 0.6667, 0.3537], ["N", 0.8333, 1.0, 0.3537], ["N", 0.6667, 0.1667, 0.3537], ["N", 0.8333, 0.5, 0.3537], ["N", 0.0, 0.8333, 0.3537], ["N", 1.0, 0.3333, 0.3537], ["H", 0.3333, 1.0, 0.3325], ["H", 0.1667, 0.1667, 0.3325], ["H", 0.3333, 0.5, 0.3325], ["H", 0.5, 0.8333, 0.3325], ["H", 0.6667, 0.6667, 0.3325], ["H", 0.6667, 0.1667, 0.3325], ["H", 0.8333, 0.5, 0.3325], ["H", 0.0, 0.8333, 0.3325], ["H", 1.0, 0.3333, 0.3325], ["Ga", 0.0036, 0.502, 0.0028], ["Ga", 0.1565, 0.8308, 0.0007], ["Ga", 0.9986, 0.0012, 0.0029], ["Ga", 0.1537, 0.3273, 0.9985], ["Ga", 0.3305, 0.6806, 0.9969], ["Ga", 0.3283, 0.1669, 0.0011], ["Ga", 0.4976, 0.5004, 0.0047], ["Ga", 0.6671, 0.8411, 0.9994], ["Ga", 0.4996, 0.0108, 0.9997], ["Ga", 0.6648, 0.3409, 0.9983], ["Ga", 0.8323, 0.671, 0.996], ["Ga", 0.8306, 0.1702, 0.003], ["N", 0.1676, 0.6712, 0.0145], ["N", 0.3272, 0.9987, 0.0129], ["N", 0.1663, 0.1705, 0.014], ["N", 0.3276, 0.5035, 0.0089], ["N", 0.5002, 0.8415, 0.0121], ["N", 0.4961, 0.3336, 0.0141], ["N", 0.664, 0.6688, 0.0123], ["N", 0.8314, 0.0037, 0.0148], ["N", 0.6655, 0.1757, 0.0138], ["N", 0.8351, 0.506, 0.0116], ["N", 0.9926, 0.8301, 0.0144], ["N", 0.9988, 0.3342, 0.0155], ["Ga", 0.1675, 0.6678, 0.0543], ["Ga", 0.3324, 0.9991, 0.0537], ["Ga", 0.1668, 0.1673, 0.0542], ["Ga", 0.3308, 0.5006, 0.0532], ["Ga", 0.5003, 0.8347, 0.0531], ["Ga", 0.5, 0.3323, 0.0546], ["Ga", 0.6687, 0.6685, 0.0536], ["Ga", 0.833, 0.0003, 0.0545], ["Ga", 0.6664, 0.1681, 0.054], ["Ga", 0.8334, 0.5014, 0.053], ["Ga", 0.9988, 0.8318, 0.0541], ["Ga", 0.0001, 0.3332, 0.0549], ["N", 0.0, 0.5, 0.0672], ["N", 0.1667, 0.8333, 0.0672], ["N", 0.0, 0.0, 0.0672], ["N", 0.1667, 0.3333, 0.0672], ["N", 0.3333, 0.6667, 0.0672], ["N", 0.3333, 0.1667, 0.0672], ["N", 0.5, 0.5, 0.0672], ["N", 0.6667, 0.8333, 0.0672], ["N", 0.5, 0.0, 0.0672], ["N", 0.6667, 0.3333, 0.0672], ["N", 0.8333, 0.6667, 0.0672], ["N", 0.8333, 0.1667, 0.0672], ["Ga", 0.0, 0.5, 0.1079], ["Ga", 0.1667, 0.8333, 0.1079], ["Ga", 0.0, 0.0, 0.1079], ["Ga", 0.1667, 0.3333, 0.1079], ["Ga", 0.3333, 0.6667, 0.1079], ["Ga", 0.3333, 0.1667, 0.1079], ["Ga", 0.5, 0.5, 0.1079], ["Ga", 0.6667, 0.8333, 0.1079], ["Ga", 0.5, 0.0, 0.1079], ["Ga", 0.6667, 0.3333, 0.1079], ["Ga", 0.8333, 0.6667, 0.1079], ["Ga", 0.8333, 0.1667, 0.1079], ["N", 0.1667, 0.6667, 0.1212], ["N", 0.3333, 1.0, 0.1212], ["N", 0.1667, 0.1667, 0.1212], ["N", 0.3333, 0.5, 0.1212], ["N", 0.5, 0.8333, 0.1212], ["N", 0.5, 0.3333, 0.1212], ["N", 0.6667, 0.6667, 0.1212], ["N", 0.8333, 1.0, 0.1212], ["N", 0.6667, 0.1667, 0.1212], ["N", 0.8333, 0.5, 0.1212], ["N", 0.0, 0.8333, 0.1212], ["N", 1.0, 0.3333, 0.1212], ["Ga", 0.1667, 0.6667, 0.1618], ["Ga", 0.3333, 1.0, 0.1618], ["Ga", 0.1667, 0.1667, 0.1618], ["Ga", 0.3333, 0.5, 0.1618], ["Ga", 0.5, 0.8333, 0.1618], ["Ga", 0.5, 0.3333, 0.1618], ["Ga", 0.6667, 0.6667, 0.1618], ["Ga", 0.8333, 1.0, 0.1618], ["Ga", 0.6667, 0.1667, 0.1618], ["Ga", 0.8333, 0.5, 0.1618], ["Ga", 0.0, 0.8333, 0.1618], ["Ga", 1.0, 0.3333, 0.1618], ["N", 0.0, 0.5, 0.1751], ["N", 0.1667, 0.8333, 0.1751], ["N", 0.0, 0.0, 0.1751], ["N", 0.1667, 0.3333, 0.1751], ["N", 0.3333, 0.6667, 0.1751], ["N", 0.3333, 0.1667, 0.1751], ["N", 0.5, 0.5, 0.1751], ["N", 0.6667, 0.8333, 0.1751], ["N", 0.5, 0.0, 0.1751], ["N", 0.6667, 0.3333, 0.1751], ["N", 0.8333, 0.6667, 0.1751], ["N", 0.8333, 0.1667, 0.1751], ["Ga", 0.0, 0.5, 0.2158], ["Ga", 0.1667, 0.8333, 0.2158], ["Ga", 0.0, 0.0, 0.2158], ["Ga", 0.1667, 0.3333, 0.2158], ["Ga", 0.3333, 0.6667, 0.2158], ["Ga", 0.3333, 0.1667, 0.2158], ["Ga", 0.5, 0.5, 0.2158], ["Ga", 0.6667, 0.8333, 0.2158], ["Ga", 0.5, 0.0, 0.2158], ["Ga", 0.6667, 0.3333, 0.2158], ["Ga", 0.8333, 0.6667, 0.2158], ["Ga", 0.8333, 0.1667, 0.2158], ["N", 0.1667, 0.6667, 0.229], ["N", 0.3333, 1.0, 0.229], ["N", 0.1667, 0.1667, 0.229], ["N", 0.3333, 0.5, 0.229], ["N", 0.5, 0.8333, 0.229], ["N", 0.5, 0.3333, 0.229], ["N", 0.6667, 0.6667, 0.229], ["N", 0.8333, 1.0, 0.229], ["N", 0.6667, 0.1667, 0.229], ["N", 0.8333, 0.5, 0.229], ["N", 0.0, 0.8333, 0.229], ["N", 1.0, 0.3333, 0.229], ["H", 0.3333, 1.0, 0.2502], ["H", 0.1667, 0.1667, 0.2502], ["H", 0.3333, 0.5, 0.2502], ["H", 0.5, 0.8333, 0.2502], ["H", 0.6667, 0.6667, 0.2502], ["H", 0.6667, 0.1667, 0.2502], ["H", 0.8333, 0.5, 0.2502], ["H", 0.0, 0.8333, 0.2502], ["H", 1.0, 0.3333, 0.2502], ["O", 0.8412, 0.2001, 0.9652], ["O", 0.1847, 0.636, 0.8083], ["O", 0.903, 0.682, 0.6907], ["O", 0.8387, 0.1993, 0.6203], ["Ta", 0.8424, 0.8688, 0.9424], ["O", 0.0983, 0.6271, 0.6602], ["O", 0.4835, 0.9844, 0.62], ["O", 0.1626, 0.1534, 0.8319], ["P", 0.429, 0.1315, 0.9459], ["Ta", 0.9337, 0.5273, 0.6832], ["Ta", 0.2375, 0.7929, 0.9353], ["O", 0.1351, 0.8147, 0.8995], ["O", 0.3335, 0.9808, 0.7137], ["P", 0.3, 0.9726, 0.7444], ["P", 0.8519, 0.535, 0.7956], ["O", 0.8016, 0.5918, 0.8204], ["O", 0.0832, 0.3893, 0.7557], ["O", 0.8168, 0.7003, 0.9586], ["O", 0.0433, 0.0443, 0.6203], ["O", 0.1149, 0.3527, 0.8295], ["O", 0.3073, 0.17, 0.6174], ["O", 0.338, 0.7511, 0.9614], ["O", 0.5701, 0.8849, 0.8533], ["O", 0.9531, 0.8052, 0.8655], ["P", 0.1307, 0.5066, 0.7319], ["O", 0.5729, 0.5068, 0.9148], ["O", 0.6624, 0.1359, 0.864], ["O", 0.7071, 0.7685, 0.9094], ["O", 0.8165, 0.565, 0.9], ["O", 0.166, 0.0284, 0.8745], ["O", 0.5249, 0.1042, 0.9651], ["O", 0.3648, 0.1154, 0.842], ["P", 0.1897, 0.2895, 0.8137], ["O", 0.965, 0.4635, 0.6169], ["O", 0.7034, 0.3277, 0.6207], ["O", 0.7285, 0.4609, 0.6805], ["O", 0.082, 0.4958, 0.9685], ["O", 0.1147, 0.5955, 0.9211], ["O", 0.3344, 0.3777, 0.8054], ["P", 0.3598, 0.977, 0.8323], ["O", 0.2257, 0.5053, 0.7112], ["O", 0.6782, 0.7922, 0.6212], ["P", 0.9567, 0.2069, 0.9462], ["P", 0.0828, 0.2444, 0.7566], ["O", 0.3708, 0.9114, 0.7625], ["O", 0.3419, 0.179, 0.9626], ["O", 0.9975, 0.34, 0.9263], ["O", 0.9891, 0.9746, 0.9662], ["O", 0.4699, 0.6333, 0.8881], ["O", 0.13, 0.9015, 0.6707], ["O", 0.0822, 0.2111, 0.7885], ["O", 0.9154, 0.3342, 0.8627], ["O", 0.3311, 0.8775, 0.8558], ["O", 0.0922, 0.2518, 0.9626], ["P", 0.4759, 0.9817, 0.6522], ["O", 0.3331, 0.9971, 0.9303], ["O", 0.2682, 0.6423, 0.6215], ["O", 0.1745, 0.6364, 0.75], ["P", 0.2947, 0.2078, 0.7307], ["O", 0.694, 0.8667, 0.9622], ["P", 0.6414, 0.0307, 0.8391], ["Ta", 0.3979, 0.7482, 0.8733], ["O", 0.6465, 0.4122, 0.9645], ["O", 0.7468, 0.3003, 0.903], ["O", 0.9725, 0.1346, 0.7406], ["O", 0.2025, 0.1798, 0.6611], ["O", 0.8666, 0.3557, 0.6612], ["O", 0.5472, 0.5293, 0.6209], ["O", 0.3375, 0.8251, 0.6578], ["Ta", 0.6912, 0.4232, 0.9264], ["O", 0.513, 0.0304, 0.8217], ["O", 0.38, 0.8075, 0.9066], ["O", 0.9022, 0.083, 0.9276], ["O", 0.7547, 0.4606, 0.7733], ["O", 0.9887, 0.484, 0.717], ["O", 0.5953, 0.9946, 0.6672], ["P", 0.84, 0.3326, 0.6297], ["O", 0.42, 0.0802, 0.6608], ["O", 0.7618, 0.0697, 0.8217], ["O", 0.9884, 0.9184, 0.9119], ["O", 0.6609, 0.6086, 0.7139], ["P", 0.7689, 0.2953, 0.872], ["O", 0.7211, 0.3866, 0.857], ["Ta", 0.8272, 0.6001, 0.8608], ["O", 0.515, 0.2396, 0.9235], ["P", 0.2609, 0.159, 0.8566], ["O", 0.8752, 0.4669, 0.9443], ["O", 0.2539, 0.9139, 0.8093], ["O", 0.987, 0.676, 0.7854], ["P", 0.0154, 0.4775, 0.9398], ["O", 0.1799, 0.3076, 0.6197], ["P", 0.7349, 0.6013, 0.69], ["Ta", 0.1814, 0.7555, 0.7805], ["O", 0.9195, 0.453, 0.8097], ["O", 0.812, 0.661, 0.6192], ["P", 0.605, 0.6322, 0.8956], ["O", 0.6592, 0.6173, 0.867], ["O", 0.242, 0.2932, 0.748], ["O", 0.1673, 0.0886, 0.716], ["O", 0.124, 0.7979, 0.9631], ["P", 0.1807, 0.1751, 0.63], ["Ta", 0.2603, 0.0592, 0.6826], ["P", 0.6816, 0.6608, 0.6308], ["O", 0.3364, 0.2913, 0.871], ["P", 0.0569, 0.8839, 0.889], ["O", 0.338, 0.1283, 0.7537], ["P", 0.2152, 0.7229, 0.6392], ["Ta", 0.0658, 0.4979, 0.8372], ["O", 0.2366, 0.5971, 0.8604], ["O", 0.6922, 0.6615, 0.6629], ["O", 0.4064, 0.282, 0.71], ["O", 0.0006, 0.6021, 0.8562], ["O", 0.1596, 0.7953, 0.6202], ["O", 0.1459, 0.8757, 0.7525]]}, "structure_after_r2scan": {"lattice_angstrom": [[9.567, 5.524, 0.0], [-9.567, 5.524, 0.0], [0.0, 0.0, 48.151]], "sites_fractional": [["Ga", 0.0005, 0.4974, 0.5797], ["Ga", 0.1687, 0.8303, 0.5823], ["Ga", 0.0058, 0.0031, 0.583], ["Ga", 0.1684, 0.3302, 0.5822], ["Ga", 0.3286, 0.6633, 0.5841], ["Ga", 0.3331, 0.1643, 0.5808], ["Ga", 0.5052, 0.5004, 0.5834], ["Ga", 0.669, 0.8281, 0.5837], ["Ga", 0.5008, 0.9999, 0.5824], ["Ga", 0.6708, 0.3318, 0.5832], ["Ga", 0.8353, 0.665, 0.5811], ["Ga", 0.8361, 0.1668, 0.5824], ["N", 0.167, 0.6642, 0.5683], ["N", 0.3329, 0.9971, 0.5688], ["N", 0.168, 0.1663, 0.5672], ["N", 0.3369, 0.5008, 0.571], ["N", 0.5006, 0.8297, 0.5715], ["N", 0.5044, 0.3331, 0.5704], ["N", 0.6683, 0.6653, 0.5681], ["N", 0.8341, 0.998, 0.5709], ["N", 0.6679, 0.1644, 0.5692], ["N", 0.8332, 0.4988, 0.5683], ["N", 0.0029, 0.8342, 0.5701], ["N", 0.0036, 0.3307, 0.5684], ["Ga", 0.1671, 0.6667, 0.5283], ["Ga", 0.333, 0.9995, 0.5286], ["Ga", 0.1665, 0.1667, 0.528], ["Ga", 0.3339, 0.5003, 0.5296], ["Ga", 0.5001, 0.8326, 0.5297], ["Ga", 0.5012, 0.3339, 0.5292], ["Ga", 0.6666, 0.6665, 0.5284], ["Ga", 0.8335, 0.9997, 0.5295], ["Ga", 0.6668, 0.1666, 0.5289], ["Ga", 0.8327, 0.4997, 0.5283], ["Ga", 0.0007, 0.834, 0.5291], ["Ga", 0.0007, 0.3325, 0.5284], ["N", 0.0, 0.5, 0.5155], ["N", 0.1667, 0.8333, 0.5155], ["N", 0.0, 0.0, 0.5155], ["N", 0.1667, 0.3333, 0.5155], ["N", 0.3333, 0.6667, 0.5155], ["N", 0.3333, 0.1667, 0.5155], ["N", 0.5, 0.5, 0.5155], ["N", 0.6667, 0.8333, 0.5155], ["N", 0.5, 0.0, 0.5155], ["N", 0.6667, 0.3333, 0.5155], ["N", 0.8333, 0.6667, 0.5155], ["N", 0.8333, 0.1667, 0.5155], ["Ga", 0.0, 0.5, 0.4748], ["Ga", 0.1667, 0.8333, 0.4748], ["Ga", 0.0, 0.0, 0.4748], ["Ga", 0.1667, 0.3333, 0.4748], ["Ga", 0.3333, 0.6667, 0.4748], ["Ga", 0.3333, 0.1667, 0.4748], ["Ga", 0.5, 0.5, 0.4748], ["Ga", 0.6667, 0.8333, 0.4748], ["Ga", 0.5, 0.0, 0.4748], ["Ga", 0.6667, 0.3333, 0.4748], ["Ga", 0.8333, 0.6667, 0.4748], ["Ga", 0.8333, 0.1667, 0.4748], ["N", 0.1667, 0.6667, 0.4615], ["N", 0.3333, 1.0, 0.4615], ["N", 0.1667, 0.1667, 0.4615], ["N", 0.3333, 0.5, 0.4615], ["N", 0.5, 0.8333, 0.4615], ["N", 0.5, 0.3333, 0.4615], ["N", 0.6667, 0.6667, 0.4615], ["N", 0.8333, 1.0, 0.4615], ["N", 0.6667, 0.1667, 0.4615], ["N", 0.8333, 0.5, 0.4615], ["N", 0.0, 0.8333, 0.4615], ["N", 1.0, 0.3333, 0.4615], ["Ga", 0.1667, 0.6667, 0.4209], ["Ga", 0.3333, 1.0, 0.4209], ["Ga", 0.1667, 0.1667, 0.4209], ["Ga", 0.3333, 0.5, 0.4209], ["Ga", 0.5, 0.8333, 0.4209], ["Ga", 0.5, 0.3333, 0.4209], ["Ga", 0.6667, 0.6667, 0.4209], ["Ga", 0.8333, 1.0, 0.4209], ["Ga", 0.6667, 0.1667, 0.4209], ["Ga", 0.8333, 0.5, 0.4209], ["Ga", 0.0, 0.8333, 0.4209], ["Ga", 1.0, 0.3333, 0.4209], ["N", 0.0, 0.5, 0.4076], ["N", 0.1667, 0.8333, 0.4076], ["N", 0.0, 0.0, 0.4076], ["N", 0.1667, 0.3333, 0.4076], ["N", 0.3333, 0.6667, 0.4076], ["N", 0.3333, 0.1667, 0.4076], ["N", 0.5, 0.5, 0.4076], ["N", 0.6667, 0.8333, 0.4076], ["N", 0.5, 0.0, 0.4076], ["N", 0.6667, 0.3333, 0.4076], ["N", 0.8333, 0.6667, 0.4076], ["N", 0.8333, 0.1667, 0.4076], ["Ga", 0.0, 0.5, 0.367], ["Ga", 0.1667, 0.8333, 0.367], ["Ga", 0.0, 0.0, 0.367], ["Ga", 0.1667, 0.3333, 0.367], ["Ga", 0.3333, 0.6667, 0.367], ["Ga", 0.3333, 0.1667, 0.367], ["Ga", 0.5, 0.5, 0.367], ["Ga", 0.6667, 0.8333, 0.367], ["Ga", 0.5, 0.0, 0.367], ["Ga", 0.6667, 0.3333, 0.367], ["Ga", 0.8333, 0.6667, 0.367], ["Ga", 0.8333, 0.1667, 0.367], ["N", 0.1667, 0.6667, 0.3537], ["N", 0.3333, 1.0, 0.3537], ["N", 0.1667, 0.1667, 0.3537], ["N", 0.3333, 0.5, 0.3537], ["N", 0.5, 0.8333, 0.3537], ["N", 0.5, 0.3333, 0.3537], ["N", 0.6667, 0.6667, 0.3537], ["N", 0.8333, 1.0, 0.3537], ["N", 0.6667, 0.1667, 0.3537], ["N", 0.8333, 0.5, 0.3537], ["N", 0.0, 0.8333, 0.3537], ["N", 1.0, 0.3333, 0.3537], ["H", 0.3333, 1.0, 0.3325], ["H", 0.1667, 0.1667, 0.3325], ["H", 0.3333, 0.5, 0.3325], ["H", 0.5, 0.8333, 0.3325], ["H", 0.6667, 0.6667, 0.3325], ["H", 0.6667, 0.1667, 0.3325], ["H", 0.8333, 0.5, 0.3325], ["H", 0.0, 0.8333, 0.3325], ["H", 1.0, 0.3333, 0.3325], ["Ga", 0.0047, 0.5012, 0.0026], ["Ga", 0.1573, 0.8294, 0.0003], ["Ga", 0.9998, 0.0003, 0.0025], ["Ga", 0.1539, 0.326, 0.9986], ["Ga", 0.3313, 0.6793, 0.9969], ["Ga", 0.3296, 0.166, 0.0008], ["Ga", 0.4988, 0.5, 0.0043], ["Ga", 0.6684, 0.8403, 0.9993], ["Ga", 0.5002, 0.0092, 0.9996], ["Ga", 0.666, 0.3404, 0.998], ["Ga", 0.8333, 0.6705, 0.9965], ["Ga", 0.8311, 0.169, 0.0028], ["N", 0.1683, 0.6699, 0.0145], ["N", 0.328, 0.9977, 0.013], ["N", 0.1677, 0.1697, 0.014], ["N", 0.3282, 0.5022, 0.009], ["N", 0.5014, 0.8407, 0.0121], ["N", 0.4974, 0.3333, 0.014], ["N", 0.6647, 0.6683, 0.0125], ["N", 0.833, 0.0033, 0.0147], ["N", 0.6663, 0.1749, 0.0136], ["N", 0.8362, 0.505, 0.0117], ["N", 0.9945, 0.8297, 0.0145], ["N", 0.9989, 0.3329, 0.0155], ["Ga", 0.1675, 0.6679, 0.0541], ["Ga", 0.3322, 0.9989, 0.0535], ["Ga", 0.1669, 0.1672, 0.054], ["Ga", 0.3308, 0.5005, 0.053], ["Ga", 0.5004, 0.8347, 0.053], ["Ga", 0.5, 0.3322, 0.0544], ["Ga", 0.6686, 0.6685, 0.0536], ["Ga", 0.8333, 0.0003, 0.0544], ["Ga", 0.6665, 0.1681, 0.0538], ["Ga", 0.8336, 0.5013, 0.0529], ["Ga", 0.9991, 0.8319, 0.054], ["Ga", 0.0, 0.333, 0.0549], ["N", 0.0, 0.5, 0.0672], ["N", 0.1667, 0.8333, 0.0672], ["N", 0.0, 0.0, 0.0672], ["N", 0.1667, 0.3333, 0.0672], ["N", 0.3333, 0.6667, 0.0672], ["N", 0.3333, 0.1667, 0.0672], ["N", 0.5, 0.5, 0.0672], ["N", 0.6667, 0.8333, 0.0672], ["N", 0.5, 0.0, 0.0672], ["N", 0.6667, 0.3333, 0.0672], ["N", 0.8333, 0.6667, 0.0672], ["N", 0.8333, 0.1667, 0.0672], ["Ga", 0.0, 0.5, 0.1079], ["Ga", 0.1667, 0.8333, 0.1079], ["Ga", 0.0, 0.0, 0.1079], ["Ga", 0.1667, 0.3333, 0.1079], ["Ga", 0.3333, 0.6667, 0.1079], ["Ga", 0.3333, 0.1667, 0.1079], ["Ga", 0.5, 0.5, 0.1079], ["Ga", 0.6667, 0.8333, 0.1079], ["Ga", 0.5, 0.0, 0.1079], ["Ga", 0.6667, 0.3333, 0.1079], ["Ga", 0.8333, 0.6667, 0.1079], ["Ga", 0.8333, 0.1667, 0.1079], ["N", 0.1667, 0.6667, 0.1212], ["N", 0.3333, 1.0, 0.1212], ["N", 0.1667, 0.1667, 0.1212], ["N", 0.3333, 0.5, 0.1212], ["N", 0.5, 0.8333, 0.1212], ["N", 0.5, 0.3333, 0.1212], ["N", 0.6667, 0.6667, 0.1212], ["N", 0.8333, 1.0, 0.1212], ["N", 0.6667, 0.1667, 0.1212], ["N", 0.8333, 0.5, 0.1212], ["N", 0.0, 0.8333, 0.1212], ["N", 1.0, 0.3333, 0.1212], ["Ga", 0.1667, 0.6667, 0.1618], ["Ga", 0.3333, 1.0, 0.1618], ["Ga", 0.1667, 0.1667, 0.1618], ["Ga", 0.3333, 0.5, 0.1618], ["Ga", 0.5, 0.8333, 0.1618], ["Ga", 0.5, 0.3333, 0.1618], ["Ga", 0.6667, 0.6667, 0.1618], ["Ga", 0.8333, 1.0, 0.1618], ["Ga", 0.6667, 0.1667, 0.1618], ["Ga", 0.8333, 0.5, 0.1618], ["Ga", 0.0, 0.8333, 0.1618], ["Ga", 1.0, 0.3333, 0.1618], ["N", 0.0, 0.5, 0.1751], ["N", 0.1667, 0.8333, 0.1751], ["N", 0.0, 0.0, 0.1751], ["N", 0.1667, 0.3333, 0.1751], ["N", 0.3333, 0.6667, 0.1751], ["N", 0.3333, 0.1667, 0.1751], ["N", 0.5, 0.5, 0.1751], ["N", 0.6667, 0.8333, 0.1751], ["N", 0.5, 0.0, 0.1751], ["N", 0.6667, 0.3333, 0.1751], ["N", 0.8333, 0.6667, 0.1751], ["N", 0.8333, 0.1667, 0.1751], ["Ga", 0.0, 0.5, 0.2158], ["Ga", 0.1667, 0.8333, 0.2158], ["Ga", 0.0, 0.0, 0.2158], ["Ga", 0.1667, 0.3333, 0.2158], ["Ga", 0.3333, 0.6667, 0.2158], ["Ga", 0.3333, 0.1667, 0.2158], ["Ga", 0.5, 0.5, 0.2158], ["Ga", 0.6667, 0.8333, 0.2158], ["Ga", 0.5, 0.0, 0.2158], ["Ga", 0.6667, 0.3333, 0.2158], ["Ga", 0.8333, 0.6667, 0.2158], ["Ga", 0.8333, 0.1667, 0.2158], ["N", 0.1667, 0.6667, 0.229], ["N", 0.3333, 1.0, 0.229], ["N", 0.1667, 0.1667, 0.229], ["N", 0.3333, 0.5, 0.229], ["N", 0.5, 0.8333, 0.229], ["N", 0.5, 0.3333, 0.229], ["N", 0.6667, 0.6667, 0.229], ["N", 0.8333, 1.0, 0.229], ["N", 0.6667, 0.1667, 0.229], ["N", 0.8333, 0.5, 0.229], ["N", 0.0, 0.8333, 0.229], ["N", 1.0, 0.3333, 0.229], ["H", 0.3333, 1.0, 0.2502], ["H", 0.1667, 0.1667, 0.2502], ["H", 0.3333, 0.5, 0.2502], ["H", 0.5, 0.8333, 0.2502], ["H", 0.6667, 0.6667, 0.2502], ["H", 0.6667, 0.1667, 0.2502], ["H", 0.8333, 0.5, 0.2502], ["H", 0.0, 0.8333, 0.2502], ["H", 1.0, 0.3333, 0.2502], ["O", 0.8412, 0.1926, 0.9649], ["O", 0.1845, 0.6182, 0.8085], ["O", 0.9136, 0.6863, 0.6903], ["O", 0.8466, 0.2031, 0.6203], ["Ta", 0.843, 0.8628, 0.9422], ["O", 0.1123, 0.6329, 0.661], ["O", 0.4683, 0.0086, 0.6189], ["O", 0.1548, 0.1329, 0.8313], ["P", 0.4289, 0.1242, 0.9455], ["Ta", 0.9436, 0.531, 0.683], ["Ta", 0.238, 0.786, 0.9347], ["O", 0.1352, 0.8051, 0.8994], ["O", 0.3185, 0.9663, 0.7135], ["P", 0.2828, 0.9516, 0.7441], ["P", 0.8508, 0.5096, 0.7953], ["O", 0.8079, 0.5772, 0.8194], ["O", 0.0591, 0.365, 0.7551], ["O", 0.8172, 0.6963, 0.9592], ["O", 0.0439, 0.0421, 0.6204], ["O", 0.121, 0.3399, 0.8312], ["O", 0.3083, 0.1728, 0.6179], ["O", 0.3388, 0.7462, 0.9614], ["O", 0.5699, 0.873, 0.8532], ["O", 0.9555, 0.794, 0.865], ["P", 0.1245, 0.4854, 0.7318], ["O", 0.5748, 0.4965, 0.9141], ["O", 0.6592, 0.1233, 0.8631], ["O", 0.7074, 0.7579, 0.9098], ["O", 0.8182, 0.5521, 0.8992], ["O", 0.165, 0.0202, 0.8752], ["O", 0.5238, 0.0957, 0.9647], ["O", 0.3573, 0.0952, 0.8412], ["P", 0.1821, 0.2697, 0.8133], ["O", 0.9722, 0.4678, 0.6172], ["O", 0.7105, 0.3307, 0.6211], ["O", 0.7383, 0.4653, 0.6801], ["O", 0.0818, 0.4894, 0.9686], ["O", 0.1163, 0.5878, 0.9211], ["O", 0.3243, 0.3503, 0.8031], ["P", 0.3537, 0.9579, 0.8318], ["O", 0.2099, 0.4691, 0.7109], ["O", 0.6829, 0.7929, 0.6215], ["P", 0.9578, 0.2001, 0.9461], ["P", 0.0576, 0.2196, 0.7576], ["O", 0.3616, 0.8983, 0.7619], ["O", 0.3439, 0.1735, 0.9626], ["O", 0.0006, 0.3332, 0.9263], ["O", 0.9908, 0.969, 0.966], ["O", 0.4725, 0.6237, 0.8882], ["O", 0.1336, 0.9021, 0.6675], ["O", 0.0632, 0.1958, 0.7899], ["O", 0.9149, 0.3187, 0.8631], ["O", 0.3274, 0.8619, 0.8559], ["O", 0.0912, 0.2444, 0.9632], ["P", 0.4807, 0.9968, 0.6507], ["O", 0.331, 0.9894, 0.9304], ["O", 0.2792, 0.6484, 0.622], ["O", 0.1881, 0.6173, 0.7501], ["P", 0.2715, 0.1853, 0.7317], ["O", 0.6967, 0.864, 0.9623], ["P", 0.6381, 0.017, 0.8383], ["Ta", 0.3979, 0.7373, 0.8735], ["O", 0.6475, 0.4042, 0.9636], ["O", 0.7448, 0.2854, 0.9026], ["O", 0.9445, 0.1041, 0.7434], ["O", 0.1993, 0.1791, 0.6615], ["O", 0.876, 0.3589, 0.6613], ["O", 0.5502, 0.5301, 0.6214], ["O", 0.3485, 0.8365, 0.657], ["Ta", 0.6921, 0.412, 0.9253], ["O", 0.5072, 0.0124, 0.8213], ["O", 0.3821, 0.7983, 0.9069], ["O", 0.9048, 0.0762, 0.9276], ["O", 0.7463, 0.4274, 0.7746], ["O", 0.9917, 0.4859, 0.7173], ["O", 0.6105, 0.0114, 0.6612], ["P", 0.8474, 0.3359, 0.6299], ["O", 0.4271, 0.0892, 0.6637], ["O", 0.7581, 0.0575, 0.8207], ["O", 0.9862, 0.9047, 0.9118], ["O", 0.6729, 0.6119, 0.7142], ["P", 0.7679, 0.2816, 0.8714], ["O", 0.7222, 0.3749, 0.8567], ["Ta", 0.8296, 0.5887, 0.8596], ["O", 0.5135, 0.2304, 0.923], ["P", 0.2576, 0.1445, 0.8555], ["O", 0.8757, 0.458, 0.9441], ["O", 0.2467, 0.8912, 0.8091], ["O", 0.9846, 0.6451, 0.7831], ["P", 0.0167, 0.4704, 0.9397], ["O", 0.176, 0.3056, 0.6201], ["P", 0.7453, 0.6052, 0.69], ["Ta", 0.1802, 0.7329, 0.7798], ["O", 0.9197, 0.4319, 0.8104], ["O", 0.815, 0.6596, 0.6195], ["P", 0.6078, 0.623, 0.8951], ["O", 0.6639, 0.6102, 0.8667], ["O", 0.2161, 0.2677, 0.7489], ["O", 0.148, 0.0702, 0.7153], ["O", 0.1249, 0.7905, 0.963], ["P", 0.1795, 0.1745, 0.6303], ["Ta", 0.2553, 0.0558, 0.6826], ["P", 0.6856, 0.6611, 0.6311], ["O", 0.3367, 0.2789, 0.8689], ["P", 0.0568, 0.8737, 0.8887], ["O", 0.3091, 0.1018, 0.7546], ["P", 0.2246, 0.7289, 0.6391], ["Ta", 0.0681, 0.483, 0.8378], ["O", 0.2366, 0.5833, 0.8615], ["O", 0.698, 0.6636, 0.6632], ["O", 0.3894, 0.2657, 0.7126], ["O", 0.0017, 0.588, 0.8562], ["O", 0.1627, 0.7941, 0.62], ["O", 0.1309, 0.8452, 0.7517]]}, "definitions": "The barrier for holes is the channel's valence edge less the insulator's, and that for electrons is the insulator's conduction edge less the channel's. By our own rule, the glass's valence edge passes over one filled level for every 20 anions, which in oxides usually puts it 0.2 to 0.7 eV under the highest, and with nitrogen can put it further. Its conduction edge passes over up to as many empty levels that are spread over fewer than ten atoms.", "run_times": ["r²SCAN and HSE06 on the channel's crystal (4 atoms): 11 s on 16 vCPUs (Intel Xeon).", "melt, quench and vibrations of the glass with PET-MAD, 6 runs (105 atoms): 1,469 to 3,062 s each on 4 vCPUs (AMD EPYC, Intel Xeon).", "r²SCAN relaxation of the glass in the DFT code, 6 runs (105 atoms): 200 to 850 s each on 16 vCPUs (AMD EPYC, Intel Xeon).", "levels of the glass in the DFT code, once with HSE06 and twice with dielectric-dependent PBE0, 6 runs (105 atoms): 244 to 574 s each on 16 vCPUs (AMD EPYC, Intel Xeon).", "melt and quench of the insulator on the channel with PET-MAD, 10 runs (282 atoms): 712 to 2,205 s each on 16 vCPUs (AMD EPYC, Intel Xeon).", "r²SCAN relaxation of the stack in the DFT code, 10 runs (372 atoms): 565 to 1,370 s each on 16 vCPUs (AMD EPYC, Intel Xeon)."]}